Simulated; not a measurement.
{"material": "monolayer TiS₃ on ZrSiSe", "family": "contacts to monolayer semiconductors", "design": {"channel": "TiS3", "contact": "ZrSiSe", "face": null}, "system": "monolayer TiS₃ on ZrSiSe", "channel": "TiS₃", "contact": "ZrSiSe", "contact_structure": "ZrSiS type", "contact_face": "(001)", "method": "One unstrained sheet on a slab of the contact, relaxed in r²SCAN+rVV10 by our DFT code, with 0.1 eV of Gaussian smearing, from a structure that the learned potential PET-MAD had chosen and relaxed. The free sheet's HSE06 band edges, with spin–orbit shifts from r²SCAN in VASP, are placed by the electrostatic potential at the sheet's innermost atoms. The values are the cells' weighted mean.", "check_against_measurements": {"summary": "Against published spectra of 18 monolayers on clean conductors (such as those of Bruix et al.), hole barriers were 0.20 eV off (root mean square, and 0.64 at worst), and the change from one channel to another 0.13 eV off, while three monolayer transistors' electron barriers (Xing et al. and Liu et al.) were 0.16 to 0.63 eV under the calculated ones. The change from one contact to another is much less sure: in those spectra it was 0.23 eV off, no better than predicting no change (0.20), and in devices, mostly of thicker flakes that were calculated as one sheet, it was 0.34 eV off against 0.42, a gain that rests on one laboratory's series, with only 5 of 14 large calculated changes measured at half their size or more. One more measured contact gave no result, as its relaxation didn't settle. A later comparison, with one spectrum each of MoSSe, WSSe, PtTe₂, phosphorene, arsenene and PbI₂ (such as that of Sakano et al.), was worse: their hole barriers were 0.38 eV off (0.73 for phosphorene), and a change of channel 0.41 eV, against 0.73 for predicting none. Beyond those, only the dichalcogenides of Mo and W, PtSe₂, InSe and GaSe were compared. The other properties, the metallic compounds and most of the other contacts weren't.", "properties": {"electron barrier": {"bar": "missed, with an error of 0.23 eV in a change of contact in spectra, against 0.20 for predicting no change, though it met the bar in devices and, over all the spectra, for a change of channel", "least_change_taken_as_resolved": "0.45 eV"}, "hole barrier": {"bar": "missed, with an error of 0.23 eV in a change of contact in spectra, against 0.20 for predicting no change, though it met the bar in devices and, over all the spectra, for a change of channel", "least_change_taken_as_resolved": "0.45 eV"}}, "failed": {"a barrier's change between two contacts, against spectra": "an error in a change of 0.23 eV, against a bar of 0.40 and 0.20 for predicting no change, though it beat that against devices"}}, "limits": "This is an ideal, clean and static contact to an undoped sheet, unlike a metal that is evaporated straight onto one. The free sheet's edges are moved rigidly, which leaves out the contact's screening of the gap and the mixing of their states. Barriers read from transistors can be far lower. Only pure Fe, Co and Ni have spin, and no charge density wave is looked for, though a contact's free top layer can relax into one. The sheet can shift one thin slab's work function by up to about 0.3 eV.", "definitions": "The electron barrier is the sheet's conduction edge less the Fermi level, and the hole barrier the Fermi level less its valence edge. The spacing is between the two facing planes of atoms. The work of separation parts the two without letting either relax.", "free_sheet": {"structure": "ZrSe₃ type", "lattice_A": [3.401, 5.006], "ionisation_energy_eV": 5.817, "electron_affinity_eV": 4.702}, "values": {"electron_barrier_eV": 0.367, "hole_barrier_eV": 0.748, "work_function_of_slab_underside_eV": 4.897, "vacuum_level_change_on_adding_sheet_eV": 0.18, "rigid_work_of_separation_J_per_m2": 0.304, "spacing_between_outer_planes_A": 3.335}, "cells": [{"contact_thickness": "2 layers", "contact_strains": [-0.0016, -0.0204], "area_A2": 51.08, "weight": 1, "values": {"electron_barrier_eV": 0.367, "hole_barrier_eV": 0.748, "work_function_of_slab_underside_eV": 4.897, "vacuum_level_change_on_adding_sheet_eV": 0.18, "rigid_work_of_separation_J_per_m2": 0.304, "spacing_between_outer_planes_A": 3.335}, "largest_force_eV_per_A": 0.011, "structure_from_learned_potential": {"cell_A": [[0.0, 5.006, 0.0], [-10.203, 0.0, 0.0], [0.0, 0.0, 38.489]], "symbols": ["Ti", "Ti", "S", "S", "S", "S", "S", "S", "Ti", "Ti", "S", "S", "S", "S", "S", "S", "Ti", "Ti", "S", "S", "S", "S", "S", "S", "Se", "Se", "Se", "Se", "Zr", "Zr", "Zr", "Zr", "Si", "Si", "Si", "Si", "Si", "Si", "Si", "Si", "Zr", "Zr", "Zr", "Zr", "Se", "Se", "Se", "Se", "Se", "Se", "Se", "Se", "Zr", "Zr", "Zr", "Zr", "Si", "Si", "Si", "Si", "Si", "Si", "Si", "Si", "Zr", "Zr", "Zr", "Zr", "Se", "Se", "Se", "Se"], "positions_A": [[-10.791, 3.433, 29.984], [-9.093, 5.938, 27.314], [-10.802, 4.884, 25.872], [-9.095, 4.444, 31.486], [-10.784, 6.917, 25.751], [-9.088, 7.417, 31.482], [-10.791, 5.942, 29.075], [-9.09, 3.435, 28.216], [-7.39, 3.432, 29.983], [-5.692, 5.931, 27.311], [-7.393, 4.978, 25.718], [-5.692, 4.442, 31.488], [-7.394, 7.008, 25.893], [-5.69, 7.416, 31.479], [-7.389, 5.927, 29.074], [-5.69, 3.435, 28.214], [-3.99, 3.432, 29.983], [-2.291, 5.95, 27.314], [-3.953, 4.91, 25.823], [-2.292, 4.447, 31.481], [-4.029, 6.944, 25.789], [-2.289, 7.422, 31.486], [-3.99, 5.938, 29.073], [-2.288, 3.435, 28.215], [-2.547, 2.505, 22.375], [0.007, -0.004, 22.351], [-7.653, 2.505, 22.353], [-5.104, -0.002, 22.364], [-2.548, -0.0, 21.221], [0.002, 2.501, 21.218], [-7.649, 0.0, 21.217], [-5.098, 2.502, 21.22], [-1.275, 1.251, 19.063], [-8.926, 3.754, 19.061], [-6.374, 1.252, 19.062], [-3.824, 3.754, 19.065], [-3.825, 1.251, 19.064], [-1.276, 3.754, 19.063], [-8.927, 1.25, 19.061], [-6.375, 3.754, 19.062], [-2.551, 2.503, 16.898], [0.0, 0.0, 16.898], [-7.652, 2.503, 16.898], [-5.102, 0.0, 16.898], [-2.551, 0.0, 15.829], [0.0, 2.503, 15.829], [-7.652, 0.0, 15.829], [-5.102, 2.503, 15.829], [-2.551, 2.503, 13.556], [0.0, 0.0, 13.556], [-7.652, 2.503, 13.556], [-5.102, 0.0, 13.556], [-2.551, 0.0, 12.485], [0.0, 2.503, 12.485], [-7.652, 0.0, 12.485], [-5.102, 2.503, 12.485], [-1.275, 1.252, 10.317], [-8.928, 3.754, 10.317], [-6.377, 1.252, 10.317], [-3.826, 3.754, 10.317], [-3.826, 1.252, 10.317], [-1.275, 3.754, 10.317], [-8.928, 1.252, 10.317], [-6.377, 3.754, 10.317], [-2.551, 2.503, 8.161], [0.0, 0.0, 8.161], [-7.652, 2.503, 8.161], [-5.102, 0.0, 8.161], [-2.551, 0.0, 7.0], [0.0, 2.503, 7.0], [-7.652, 0.0, 7.0], [-5.102, 2.503, 7.0]]}, "structure_after_dft": {"cell_A": [[0.0, 5.006, 0.0], [-10.203, 0.0, 0.0], [0.0, 0.0, 38.489]], "symbols": ["Ti", "Ti", "S", "S", "S", "S", "S", "S", "Ti", "Ti", "S", "S", "S", "S", "S", "S", "Ti", "Ti", "S", "S", "S", "S", "S", "S", "Se", "Se", "Se", "Se", "Zr", "Zr", "Zr", "Zr", "Si", "Si", "Si", "Si", "Si", "Si", "Si", "Si", "Zr", "Zr", "Zr", "Zr", "Se", "Se", "Se", "Se", "Se", "Se", "Se", "Se", "Zr", "Zr", "Zr", "Zr", "Si", "Si", "Si", "Si", "Si", "Si", "Si", "Si", "Zr", "Zr", "Zr", "Zr", "Se", "Se", "Se", "Se"], "positions_A": [[-10.792, 3.436, 29.887], [-9.092, 5.932, 27.223], [-10.81, 4.878, 25.798], [-9.091, 4.452, 31.389], [-10.77, 6.909, 25.647], [-9.091, 7.422, 31.386], [-10.792, 5.949, 28.994], [-9.092, 3.434, 28.116], [-7.391, 3.433, 29.886], [-5.69, 5.92, 27.224], [-7.402, 4.982, 25.613], [-5.689, 4.449, 31.392], [-7.381, 7.01, 25.821], [-5.691, 7.419, 31.382], [-7.391, 5.921, 28.992], [-5.69, 3.433, 28.115], [-3.99, 3.436, 29.886], [-2.289, 5.954, 27.227], [-3.96, 4.902, 25.747], [-2.288, 4.459, 31.38], [-4.022, 6.937, 25.698], [-2.29, 7.429, 31.394], [-3.99, 5.94, 28.993], [-2.29, 3.434, 28.116], [-2.547, 2.504, 22.4], [0.006, -0.001, 22.376], [-7.655, 2.502, 22.377], [-5.107, 0.002, 22.391], [-2.551, 0.001, 21.253], [-0.0, 2.502, 21.249], [-7.652, 0.0, 21.249], [-5.101, 2.503, 21.252], [-1.277, 1.251, 19.095], [-8.928, 3.754, 19.094], [-6.376, 1.252, 19.095], [-3.826, 3.755, 19.097], [-3.826, 1.252, 19.097], [-1.277, 3.755, 19.096], [-8.928, 1.252, 19.093], [-6.376, 3.754, 19.095], [-2.551, 2.503, 16.929], [0.0, 0.0, 16.929], [-7.652, 2.503, 16.929], [-5.102, 0.0, 16.929], [-2.551, 0.0, 15.866], [0.0, 2.503, 15.866], [-7.652, 0.0, 15.866], [-5.102, 2.503, 15.866], [-2.551, 2.503, 13.602], [0.0, 0.0, 13.602], [-7.652, 2.503, 13.602], [-5.102, 0.0, 13.602], [-2.551, 0.0, 12.54], [0.0, 2.503, 12.54], [-7.652, 0.0, 12.54], [-5.102, 2.503, 12.54], [-1.275, 1.252, 10.374], [-8.928, 3.754, 10.374], [-6.377, 1.252, 10.374], [-3.826, 3.754, 10.374], [-3.826, 1.252, 10.374], [-1.275, 3.754, 10.374], [-8.928, 1.252, 10.374], [-6.377, 3.754, 10.374], [-2.551, 2.503, 8.22], [0.0, 0.0, 8.22], [-7.652, 2.503, 8.22], [-5.102, 0.0, 8.22], [-2.551, 0.0, 7.075], [0.0, 2.503, 7.075], [-7.652, 0.0, 7.075], [-5.102, 2.503, 7.075]]}}], "notes_on_the_results": {"notes": ["in the slab's own method the sheet's conduction edge lies at +0.00 eV from the Fermi level, so with 0.1 eV of smearing electrons enter that band and hold the Fermi level there; the electron barrier uses HSE06's edge with its spin–orbit shift, which lies at +0.37 eV from that one"]}, "run_times": ["starting structure from the learned potential PET-MAD (72 atoms): 49 s on 16 vCPUs (Intel Xeon).", "r²SCAN+rVV10 relaxation in our DFT code (72 atoms): 327 s on 16 vCPUs (AMD EPYC).", "r²SCAN+rVV10 single point in our DFT code (72 atoms): 109 s on 60 vCPUs (AMD EPYC).", "r²SCAN+rVV10 single points on the whole and its two parts in our DFT code (72 atoms): 163 s on 16 vCPUs (AMD EPYC)."]}